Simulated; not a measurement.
{"formula": "SnP2O7", "space_group": "P2_1/c", "property": "relaxed structure and formation energy", "method": {"name": "r²SCAN", "program": "dft", "known_error": "On oxides and halides in our tests, it missed measured formation enthalpies by 0.07 eV per atom and volumes by 1% on average. Its competing phases and elements may have used any of our builds. Put on one zero, their energies agreed within 0.13 meV per atom in nine of ten, but about one magnetic run in fifty ended in another state."}, "notes": ["A learned potential took the relaxation's first steps, and DFT finished it. No distortion of lower symmetry was looked for, except any that an order of spins or orbitals brings, so the crystal may be unstable against one.", "The values with spin–orbit coupling rest on a further run, with no atom moved. All the others leave it out.", "The hull is built from a list of measured and predicted phases of these elements, in the same method. Most of those were relaxed by a learned potential and then loosely by DFT, which in a few left the potential's cell as it was.", "A label such as P1 counts that element's sites, in the structure's order.", "The formation energy is relative to grey Sn, black P (measured enthalpies usually start from red P or else from white P, which lies higher) and O₂ molecules.", "The relaxed crystal is itself among the listed phases, one from the Materials Project.", "The gap in r²SCAN is typically 20 to 30% too narrow, by our tests."], "structure": {"cell": {"a": 8.698, "b": 5.074, "c": 13.637, "beta": 114.6}, "sites": [["Sn", "4e", 0.2359, 0.2458, 0.4773], ["P", "4e", 0.1803, 0.742, 0.1196], ["P", "4e", 0.34, 0.7465, 0.3628], ["O", "4e", 0.011, 0.6676, 0.6149], ["O", "4e", 0.1747, 0.0452, 0.586], ["O", "4e", 0.2157, 0.57, 0.8808], ["O", "4e", 0.2538, 0.5848, 0.5598], ["O", "4e", 0.3082, 0.0418, 0.8776], ["O", "4e", 0.3135, 0.7288, 0.7409], ["O", "4e", 0.4797, 0.1645, 0.5752]], "relaxed_in": "r²SCAN", "before_relaxation": {"source": "a calculated one from the Materials Project", "space_group": "P2_1/c", "cell": {"a": 8.712, "b": 5.116, "c": 13.555, "beta": 115.35}, "sites": [["Sn", "4e", 0.2334, 0.2471, 0.4734], ["P", "4e", 0.1869, 0.7425, 0.1188], ["P", "4e", 0.335, 0.7436, 0.3611], ["O", "4e", 0.0173, 0.6741, 0.6139], ["O", "4e", 0.1861, 0.0422, 0.5869], ["O", "4e", 0.2131, 0.5668, 0.8767], ["O", "4e", 0.2553, 0.584, 0.5572], ["O", "4e", 0.2868, 0.0388, 0.8659], ["O", "4e", 0.3212, 0.7214, 0.7414], ["O", "4e", 0.4838, 0.1892, 0.5664]]}}, "values": {"formation_energy_eV_per_atom": -2.235, "energy_above_hull_meV_per_atom": 0, "cohesive_energy_eV_per_atom": 5.23, "band_gap_eV": 5.06, "gap_is_direct": false, "least_direct_gap_eV": 5.1, "density_g_per_cm3": 3.55, "volume_Å3_per_atom": 13.68, "magnetic_order": "none", "formation_energy_with_spin_orbit_eV_per_atom": -2.233, "band_gap_with_spin_orbit_eV": 5.06, "least_direct_gap_with_spin_orbit_eV": 5.11, "dimensions_of_bonding": 3, "is_polar": false, "nearest_neighbours_Å": {"P–O": 1.51, "Sn–O": 2.02}, "neighbours": {"Sn": "6 O (1 at 2.02, 4 at 2.03 and 1 at 2.04 Å) [SnO₆ octahedron, angles 86 to 96°]", "P1 and P2": "4 O at 1.51 to 1.59 Å", "O1, O2, O3, O4, O5 and O7": "1 P at 1.51 to 1.52 Å and 1 Sn at 2.02 to 2.04 Å (P–O–Sn 135 to 150°)", "O6": "2 P at 1.58 and 1.59 Å (144° apart)"}, "lowest_mixture_of_other_formulas": [{"formula": "Sn5O(PO4)6", "space_group": "R-3", "share_of_atoms": 0.514, "formation_energy_eV_per_atom": -2.118, "structure_is_from": "the Materials Project"}, {"formula": "SnP4O12", "space_group": "C2/c", "share_of_atoms": 0.486, "formation_energy_eV_per_atom": -2.168, "structure_is_from": "the Materials Project"}], "energy_above_that_mixture_meV_per_atom": -93}, "measured": ["Measured on SnP2O7 (Pa-3): volume 14.04 Å³/atom (diffraction)."], "notes_on_the_results": {"notes": ["Through its 6 O, Sn shares corners with 6 P. Through its 4 O, each P shares corners with 3 Sn and 1 P (P–O–P 144°).", "Another structure of this formula, one from the Materials Project in space group P-1, lies 2 meV per atom below the crystal, which counts as a tie, and has nearly the same volume.", "No moments survive from a start with parallel spins.", "The band gap is indirect, from the zone-boundary point k = (0.5, 0.5, 0) to Γ. The least direct gap lies at Γ. Here k is in the reciprocal axes of the conventional cell."]}, "run_times": {"relaxation_and_ground_state": ["The learned potential PET-MAD, first guess at the structure, which DFT may not use (40 atoms): 23 s on 4 vCPUs (AMD EPYC).", "r²SCAN single point, 2 runs (40 atoms): 14 s (18 k-points, spin-polarised) and 17 s (80 k-points) on 16 vCPUs (AMD EPYC).", "r²SCAN single point (40 atoms, 12 k-points): 14 s on 4 vCPUs (AMD EPYC).", "r²SCAN relaxation (40 atoms, 18 k-points, 8 steps): 18 s on 16 vCPUs (AMD EPYC).", "r²SCAN single point with band energies, 3 runs (40 atoms, 18 k-points): from 11 s (bands at 11 k-points) to 27 s (bands at 56 k-points) on 16 vCPUs (AMD EPYC), summing to 55 s.", "r²SCAN+SOC single point with band energies (40 atoms, 12 k-points, bands at 11 k-points): 22 s on 16 vCPUs (AMD EPYC).", "Together these used 36 vCPU-minutes."]}}